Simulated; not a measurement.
{"formula": "MgPtSbO6", "space_group": "P-31c", "property": "band gap", "method": {"name": "HSE06, without phonons or spin–orbit coupling", "program": "dft", "known_error": "In our tests HSE06 and r²SCAN disagreed on which magnets are half-metals, as on Co₂MnSi and Co₂FeSi, and we have no test of one spin's gap against measurement."}, "notes": ["HSE06 exaggerates a metal's splitting of the spins, and can make a half-metal of one that really has no such gap, or no moments.", "The calculation keeps the crystal's symmetry, so it could miss a gap that needs orbitals or charges to order, or atoms to pair.", "Spin–orbit coupling, which is left out, can open a gap in a partly filled 4d or 5d shell.", "The remaining notes are on the crystal's structure and ground state.", "Without a U, r²SCAN can turn an insulating oxide or halide with moments into a metal.", "r²SCAN can give a metal moments that are too large, or that the real one lacks, and can choose the wrong order."], "values": {"band_gap_eV": 0.0, "gap_of_one_spin_eV": 4.37, "sizes_of_the_largest_moments_within_atomic_spheres_μB": {"Pt": 0.27, "O": 0.11}}, "structure": {"cell": {"a": 5.17, "c": 8.816}, "sites": [["Mg", "2b", 0, 0, 0], ["Pt", "2c", "1/3", "2/3", 0.25], ["Sb", "2d", "2/3", "1/3", 0.25], ["O", "12i", 0.0019, 0.348, 0.131]], "relaxed_in": "r²SCAN", "starting_structure": "a calculated one from the Alexandria database"}, "ground_state": {"method": "r²SCAN", "program": "dft", "energy_above_hull_meV_per_atom": 85, "band_gap_eV": 0.0, "band_gap_with_spin_orbit_eV": 0.0, "magnetic_order": "ferromagnetic"}, "notes_on_the_results": {"notes": ["It is a half-metal in HSE06: the majority spin has a gap of 4.37 eV, with the Fermi level about 0.5 eV above the gap's lower edge.", "In r²SCAN it is a half-metal too.", "The remaining notes are on the crystal's structure and ground state.", "Spin–orbit coupling takes the ground state's density of states at the Fermi level from 0.31 to 0.49 per eV per atom.", "Spin–orbit coupling takes the ground state's largest spin moment from 0.24 to 0.16 μB."]}, "run_times": {"this_property": ["HSE06 single point with band energies (18 atoms, 75 k-points, bands at 13 k-points, spin-polarised): 16 min on 16 vCPUs (AMD EPYC).", "PBEsol+U single point (18 atoms, 18 k-points, spin-polarised): 8 s on 4 vCPUs (AMD EPYC).", "HSE06 single point (18 atoms, 75 k-points, spin-polarised): 3.4 min on 16 vCPUs (AMD EPYC).", "Together these used 5.1 vCPU-hours."]}}